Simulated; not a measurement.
{"step": "(CH3)3CNH2* + O* → CH3C(CH2)(CH3)NH2* + OH*", "face": "Ru(0001)", "about": "Part of a network of reactions for the thermal atomic layer deposition of Ru on itself. The slab was cut from the crystal at rev-vdW-DF2's lattice (a = 2.711, c = 4.276 Å), and is 6.4 Å thick, with its lowest 50% of atoms held. In rev-vdW-DF2's tests of this slab with Cl, CO and an adatom, a finer k-mesh than the energies' moved an energy of adsorption by up to 0.01 eV (0.5%), a wider cell (where the site was the same) by 0.01 eV (0.6%), and more held layers by 0.07 eV (3.3%), where the percentages are of those energies' mean size.", "method": "Plane-wave PAW DFT in our DFT code. rev-vdW-DF2 made the structures and vibrations, from starts that learned potentials proposed, and r²SCAN+rVV10, optB88-vdW and RPBE are single points on those structures. optB88-vdW is close kin to rev-vdW-DF2, so their agreement shows little, and RPBE has no dispersion, so it binds large fragments too weakly. A star marks what is adsorbed. Each fragment is alone in its cell on a clean face, where a film that grows is crowded and rough. Energies are electronic, with no zero-point energy unless they say so. The slab is Ru64, with its lowest 32 atoms held, in a cell of 1.02 nm² by 25 Å, with a dipole correction. Its k-mesh is 2×2 shifted for structures and 3×3 shifted for energies, which are extrapolated from a Gaussian smearing of 0.2 eV. Each energy had a search for lower electronic states. rev-vdW-DF2's also tested for a magnet, and the other methods have spin only where it found one. Wavenumbers are with the slab held still, so by the reduced mass the stretch of a bond to one of its atoms is too low, by up to about half where that atom is much the lighter. Reactants and products are each at their lowest found, and apart, from runs that aren't among those timed here. Atoms count as bonded within 1.22 times the sum of their covalent radii plus 0.1 Å, and hollows of different stacking aren't told apart.", "search": "The learned potential PET-MAD began 18 scans and 40 guesses with the bonds half made, and refined the lowest, which it also tried at 24 other places. Another learned potential climbed from 32 copies of the lowest tops. DFT tried 3 of the lowest paths, and a lower one may exist. Moves between sites and conformers are taken to be faster than the step. One calculator jumped between all these structures, which is the likely cause of any warning on its trajectory's energy.", "known_errors": ["Against 15 barriers of small molecules on Ru, Rh, Ir and NiAl, derived from measurements (three are those of functionals that match molecular beams, one of them RPBE), the mean absolute error was 0.41 eV (46% of the mean size) in rev-vdW-DF2, 0.50 (55%) in r²SCAN+rVV10, 0.35 (39%) in optB88-vdW and 0.16 (18%) in RPBE. On average rev-vdW-DF2 put the 7 from the gas 0.56 eV (77%) too low, the 5 splittings on the surface 0.29 eV (31%) too low and the 3 recombinations 0.28 eV (22%) too high. In rev-vdW-DF2, 29 differences between them of over 0.2 eV (0.87 on average) were 58% off, and 86% had the right sign. So rev-vdW-DF2 missed our pass mark (0.2 eV and 25%, with differences under 50% off and 85% right in sign). RPBE met it. Trends between faces are barely tested. No measured case had a halogen, a precursor or a large ligand, or was on Mo or a silicide.", "A random 162 steps were searched again on PET-MAD alone, about three times as hard and from another seed. In rev-vdW-DF2 its top was over 0.1 eV lower (about 14% of a typical barrier) in 24, and that much higher in 11. Only 10 of the lower ones were converged saddles that lead to the products, and those were at most 0.5 eV lower.", "As a test of the program alone, VASP made r²SCAN+rVV10 single points on the same structures for 1099 steps of smaller fragments without spin. Its barriers differed from our DFT code's by a mean 0.004 eV (0.6% of their mean size), and by at most 0.03."], "outcome": "The top is a saddle that was converged on DFT's forces, with a negative curvature along its mode. DFT relaxations from its two sides gave the structures before and after it. Those could stop at 0.05 eV/Å, so either may be a shelf and no true minimum.", "top_above_the_reactants_eV": {"rev-vdW-DF2": 1.46, "r²SCAN+rVV10": 1.55, "optB88-vdW": 1.57, "RPBE": 1.68, "range": "0.22 eV, 14% of their mean size (0.11 eV without RPBE)"}, "reaction_energy_eV": {"rev-vdW-DF2": 0.42, "r²SCAN+rVV10": 0.39, "optB88-vdW": 0.54, "RPBE": 0.73, "range": "0.34 eV, 65% of their mean size (0.15 eV without RPBE)", "signs": "agree"}, "rates": {"about": "By transition-state theory, at kT/h over the highest in free energy of the top and the two sides, with no tunnelling, diffusion or count of equivalent paths. Where two fragments meet, a constant is per site, and is to be multiplied by both coverages. The adsorbate's atoms vibrate harmonically on a rigid slab, with imaginary modes and those under 50 cm⁻¹ raised to that, which understates the entropy of what is loosely bound.", "°C": [200, 300, 400], "forward": {"rev-vdW-DF2_zero_point_change_to_the_top_eV": -0.17, "rev-vdW-DF2_prefactor_over_the_top_at_300_°C_per_s": "1.4e+12", "log10_rate_constant_per_s": {"rev-vdW-DF2": [-1.6, 0.8, 2.5], "r²SCAN+rVV10": [-2.6, 0.0, 1.9], "optB88-vdW": [-2.7, -0.1, 1.8], "RPBE": [-3.9, -1.1, 0.9], "range": [2.3, 1.9, 1.6], "range_without_RPBE": [1.1, 0.9, 0.7]}}, "backward": {"rev-vdW-DF2_zero_point_change_to_the_top_eV": -0.11, "rev-vdW-DF2_prefactor_over_the_top_at_300_°C_per_s": "6.7e+12", "log10_rate_constant_per_s": {"rev-vdW-DF2": [2.9, 4.6, 5.9], "r²SCAN+rVV10": [1.7, 3.6, 5.0], "optB88-vdW": [3.1, 4.8, 6.0], "RPBE": [3.9, 5.5, 6.6], "range": [2.2, 1.9, 1.6], "range_without_RPBE": [1.4, 1.2, 1.0]}}}, "in_rev-vdW-DF2": {"apart": {"(CH3)3CNH2*": "N to 1 Ru", "O*": "O to 3 Ru", "CH3C(CH2)(CH3)NH2*": "C to 2 Ru; H to 1 Ru; N to 1 Ru", "OH*": "O to 3 Ru"}, "along_the_path": {"before": {"eV_against_the_top_on_the_structures_mesh": -1.2, "parting_C1–H2_Å": 1.1, "forming_H2–O17_Å": 2.42, "bonded": "N to 1 Ru; O to 3 Ru"}, "top": {"eV_against_the_top_on_the_structures_mesh": 0.0, "parting_C1–H2_Å": 1.44, "forming_H2–O17_Å": 1.22, "bonded": "C to 1 Ru; N to 1 Ru; O to 2 Ru"}, "after": {"eV_against_the_top_on_the_structures_mesh": -0.86, "parting_C1–H2_Å": 3.43, "forming_H2–O17_Å": 0.97, "bonded": "C to 1 Ru; N to 1 Ru; O to 3 Ru"}}, "at_the_top": {"bonds_to_the_slab_Å": {"C1–Ru(s)": [2.32], "N14–Ru(s)": [2.2], "O17–Ru(s)": [2.06, 2.08]}, "own_bonds_Å": {"C1–C5": 1.54, "C5–C6": 1.53, "C5–C10": 1.53, "C5–N14": 1.51, "H2–O17": 1.22}, "bader_charge_e": -0.72, "bader_charges_e": {"C1": -0.34, "C5": 0.31, "C6": 0.01, "C10": 0.01, "N14": -0.96, "O17": -0.97}, "work_function_eV": {"clean": 5.3, "with_it": 4.21}, "d_band_centre_of_the_bonded_atoms_when_clean_eV": -1.46, "largest_move_of_a_slab_atom_Å": 0.07, "wavenumbers_cm-1": "1422i 47 87 115 116 196 216 259 276 293 321 333 390 408 485 521 541 579 609 741 868 902 926 960 981 1018 1064 1096 1140 1199 1223 1269 1285 1345 1365 1380 1402 1424 1443 1451 1554 2652 2840 2932 2947 2954 3001 3014 3019 3272 3360", "structure_Å": "C1 0.00 0.00 2.35; H2 -1.20 0.65 1.90; H3 0.67 -0.81 1.96; H4 -0.64 -0.57 3.05; C5 0.86 1.03 3.09; C6 0.15 1.49 4.38; H7 0.73 2.27 4.89; H8 0.04 0.64 5.07; H9 -0.85 1.88 4.15; C10 2.25 0.47 3.41; H11 2.88 1.20 3.94; H12 2.78 0.18 2.49; H13 2.15 -0.43 4.04; N14 1.07 2.26 2.23; H15 1.83 2.82 2.62; H16 0.22 2.85 2.30; O17 -2.23 1.21 1.59; Ru(s) 0.01 -0.14 0.04; Ru(s) 1.37 2.22 0.05; Ru(s) -2.71 -0.08 0.03; Ru(s) -1.41 2.23 0.00"}}, "run_times": ["a search for a fragment's poses with the learned potential PET-MAD (80 atoms): 494 s on 16 vCPUs (AMD EPYC).", "a search for a step's saddles with the learned potential PET-MAD (81 atoms): 1,450 s on 16 vCPUs (AMD EPYC).", "rev-vdW-DF2 search for a saddle and its ends in our DFT code, with the learned potential PET-MAD choosing the steps (81 atoms): 1,332 s on 16 vCPUs (AMD EPYC).", "rev-vdW-DF2 relaxation of a slab in our DFT code (64 atoms): 29 s on 16 vCPUs (AMD EPYC).", "rev-vdW-DF2 single point on a slab in our DFT code, with a search for lower electronic states, 3 runs (64 to 81 atoms): 18 to 439 s each on 16 vCPUs (AMD EPYC).", "r²SCAN+rVV10 single point on a slab in our DFT code, with a search for lower electronic states, 2 runs (64 to 81 atoms): 115 to 224 s each on 16 vCPUs (AMD EPYC).", "optB88-vdW single point on a slab in our DFT code, with a search for lower electronic states, 2 runs (64 to 81 atoms): 35 to 74 s each on 16 vCPUs (AMD EPYC).", "RPBE single point on a slab in our DFT code, with a search for lower electronic states, 2 runs (64 to 81 atoms): 31 to 63 s each on 16 vCPUs (AMD EPYC).", "searches for saddles and their ends with a learned potential, and not DFT (81 atoms): 22 s on one shared H100.", "rev-vdW-DF2 force constants of an adsorbate by finite differences in our DFT code, 3 runs (81 atoms): 732 to 1,068 s each on 16 vCPUs (AMD EPYC)."]}